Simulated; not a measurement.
{"formula": "SbF3", "space_group": "R-3", "property": "effective masses", "method": {"name": "r²SCAN+rVV10 without spin–orbit coupling or phonons, as the bare bands' conductivity masses, averaged over each edge's carriers at 300 K", "program": "The DFT code and BoltzTraP2 26.3.1", "known_error": "We have no test on crystals of molecules, whose masses depend strongly on the functional, and whose real carriers often hop as small polarons."}, "notes": ["A carrier's mass is the harmonic mean over directions.", "The distance to the next band is the least at one k-point, among the states within 0.1 eV of the edge.", "Spin–orbit coupling on its heavy atoms can change the masses markedly.", "Coordinates of k are in the reciprocal axes of the conventional cell.", "The remaining notes are on the crystal's structure and ground state.", "In a crystal of molecules, the gap in r²SCAN+rVV10 was typically 35 to 45% narrower than by G₀W₀ in our tests."], "values": {"electron_mass_mₑ": 1.7, "electron_masses_by_direction_mₑ": {"in the ab plane": 1.4, "along c": 2.9}, "electron_density_of_states_mass_mₑ": 4.9, "effective_density_of_conduction_states_at_300_K_per_cm3": 2.7e+20, "conduction_bottom_at": "zone-boundary point k = (0.5, 0, 0.5)", "distance_to_the_next_conduction_band_eV": 0.48, "hole_mass_mₑ": 2.0, "hole_masses_by_direction_mₑ": {"in the ab plane": 2.5, "along c": 1.5}, "hole_density_of_states_mass_mₑ": 2.0, "effective_density_of_valence_states_at_300_K_per_cm3": 7.3e+19, "valence_top_at": "Γ", "distance_to_the_next_valence_band_eV": 1.67}, "structure": {"cell": {"a": 6.249, "c": 14.235}, "sites": [["Sb", "6c", 0, 0, 0.1394], ["F", "18f", 0.0201, 0.2564, 0.2243]], "relaxed_in": "r²SCAN+rVV10", "starting_structure": "a calculated one from the Open Quantum Materials Database"}, "ground_state": {"method": "r²SCAN+rVV10", "program": "dft", "energy_above_hull_meV_per_atom": 78, "magnetic_order": "none"}, "notes_on_the_results": {"notes": ["The remaining notes are on the crystal's structure and ground state.", "The crystal lies 78 meV per atom above another structure of this formula, a measured one (COD 1527327) in space group Ama2."]}, "run_times": {"this_property": ["r²SCAN+rVV10 single point with band energies (8 atoms, 4×4×4 k-mesh, bands at 60 k-points): 8 s on 4 vCPUs (Intel Xeon).", "r²SCAN+rVV10 single point with band energies, 4 runs (8 atoms, 4×4×4 k-mesh): from 6 s (bands at 290 k-points) to 15 s (bands at 320 k-points) on 16 vCPUs, summing to 41 s.", "BoltzTraP2, band interpolation and Boltzmann transport (8 atoms, 3 bands, 575 irreducible k-points): 6 s on 4 vCPUs (AMD EPYC).", "Together these used 12 vCPU-minutes."]}}